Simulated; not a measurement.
{"formula": "NaLi3Si6", "space_group": "Pnma", "property": "Seebeck coefficient against doping and temperature", "of": {"carriers": "holes"}, "method": {"name": "Boltzmann equation at a constant relaxation time, on HSE06's bands with spin–orbit coupling, as our own script fitted them to its levels and r²SCAN's", "program": "The DFT code and BoltzTraP2 26.3.1", "known_error": "In our tests on 16 doped crystals with gaps under 1 eV in r²SCAN, it missed 66 measured coefficients by 20 μV/K in the median, and nine in ten by under 70. Our checks add no k-points between the lines that a note describes, so a value can occasionally be off by several times what they show, above all where many bands cross near an edge, as in a supercell."}, "notes": ["The undoped values hang on the gap, and the coefficient above all on the assumption that electrons and holes have the same relaxation time. At 300 K they hold only for a perfect crystal, since a real one's defects can outnumber so few carriers.", "Each mass is that of one parabolic band with as many holes and the same conductivity or Seebeck coefficient. Those are of the holes alone, and count the undoped crystal's own among them.", "The values without an axis are for grains of all orientations side by side.", "While one sign of carrier conducts, the coefficient depends on how the relaxation time changes with energy, and not on its length. The second set of values has scattering in proportion to the density of states, which in doped crystals missed measurements by more, nearly always falling short, and sometimes had the wrong sign.", "The highest power factor is sought among the dopings of 10¹⁷ to 10²¹ per cm³ that give the coefficient the carriers' own sign, and leave the Fermi level within 0.5 eV of the gap.", "Doping only moves the Fermi level in the static crystal's bands, which is crude at 10²¹ per cm³. Phonon drag and polarons are left out, and whether the crystal can be so doped or so heated isn't calculated."], "caution": "The crystal's structure or ground state is in some doubt; see the notes after the results.", "values": {"net_doping_per_cm3": [1e+18, 1e+19, 1e+20, 1e+21], "seebeck_coefficient_microvolt_per_K": {"300 K": [426, 233, 79, 19], "600 K": [256, 312, 139, 33], "900 K": [55, 198, 179, 49]}, "seebeck_coefficient_with_scattering_by_density_of_states_microvolt_per_K": {"300 K": [388, 196, 53, -27], "600 K": [389, 273, 100, null], "900 K": [256, 263, 133, -14]}, "seebeck_coefficient_by_axis_microvolt_per_K": {"a": {"300 K": [416, 222, 72, null], "600 K": [382, 304, 131, null], "900 K": [233, 278, 172, null]}, "b": {"300 K": [453, 257, 92, 34], "600 K": [-49, 320, 156, 60], "900 K": [-221, null, 198, 83]}, "c": {"300 K": [435, 241, 84, 14], "600 K": [279, 319, 142, 23], "900 K": [104, 225, 178, 38]}}, "conductivity_over_relaxation_time_1e18_per_ohm_m_s": {"300 K": [0.056, 0.55, 5.1, 33], "600 K": [0.099, 0.53, 4.9, 32], "900 K": [0.61, 0.8, 4.7, 30]}, "conductivity_over_relaxation_time_by_axis_1e18_per_ohm_m_s": {"a": {"300 K": [0.094, 0.91, 7.4, null], "600 K": [0.13, 0.8, 7.0, null], "900 K": [0.68, 1.0, 6.5, null]}, "b": {"300 K": [0.019, 0.2, 2.4, 24], "600 K": [0.062, 0.23, 2.4, 24], "900 K": [0.55, 0.53, 2.4, 23]}, "c": {"300 K": [0.055, 0.55, 5.6, 33], "600 K": [0.1, 0.55, 5.4, 31], "900 K": [0.62, 0.84, 5.1, 29]}}, "undoped_seebeck_coefficient_microvolt_per_K": {"300 K": 168, "600 K": 55, "900 K": 32}, "undoped_seebeck_coefficient_with_scattering_by_density_of_states_microvolt_per_K": {"300 K": 690, "600 K": 362, "900 K": 251}, "undoped_seebeck_coefficient_by_axis_microvolt_per_K": {"a": {"300 K": 601, "600 K": 302, "900 K": 222}, "b": {"300 K": -509, "600 K": -308, "900 K": -244}, "c": {"300 K": 156, "600 K": 87, "900 K": 84}}, "undoped_conductivity_over_relaxation_time_1e18_per_ohm_m_s": {"300 K": 0.00033, "600 K": 0.079, "900 K": 0.6}, "undoped_conductivity_over_relaxation_time_by_axis_1e18_per_ohm_m_s": {"a": {"300 K": 0.00041, "600 K": 0.09, "900 K": 0.65}, "b": {"300 K": 0.00025, "600 K": 0.068, "900 K": 0.56}, "c": {"300 K": 0.00032, "600 K": 0.081, "900 K": 0.6}}, "undoped_carriers_of_each_sign_per_cm3": {"300 K": 3600000000000000.0, "600 K": 9.2e+17, "900 K": 7.5e+18}, "fermi_level_below_the_valence_band_top_eV": {"300 K": [-0.07, 0.0, 0.12, 0.5], "600 K": [-0.16, -0.06, 0.1, 0.48], "900 K": [-0.16, -0.12, 0.07, 0.46]}, "conductivity_mass_in_electron_masses": {"300 K": [0.5, 0.51, 0.55, 0.86], "600 K": [0.54, 0.54, 0.57, 0.89], "900 K": [0.58, 0.58, 0.6, 0.95]}, "seebeck_mass_in_electron_masses": {"300 K": [0.59, 0.59, 0.59, 0.62], "600 K": [0.59, 0.59, 0.59, null], "900 K": [0.59, 0.59, 0.59, 0.54]}, "highest_power_factor_over_relaxation_time_1e10_W_per_m_K2_s": {"300 K": 3.6, "600 K": 9.6, "900 K": 16}, "doping_at_that_power_factor_per_cm3": {"300 K": 3e+19, "600 K": 1e+20, "900 K": 2e+20}, "seebeck_coefficient_at_that_power_factor_microvolt_per_K": {"300 K": 143, "600 K": 142, "900 K": 147}, "gap_of_these_bands_eV": 0.47}, "structure": {"cell": {"a": 17.921, "b": 3.793, "c": 10.296}, "sites": [["Na", "4c", 0.0762, 0.25, 0.2494], ["Li", "4c", 0.028, 0.25, 0.5915], ["Li", "4c", 0.1873, 0.25, 0.9365], ["Li", "4c", 0.4323, 0.25, 0.5145], ["Si", "4c", 0.0547, 0.25, 0.8334], ["Si", "4c", 0.1959, 0.25, 0.4758], ["Si", "4c", 0.2488, 0.25, 0.2576], ["Si", "4c", 0.2944, 0.25, 0.64], ["Si", "4c", 0.3822, 0.25, 0.0039], ["Si", "4c", 0.3829, 0.25, 0.2416]], "relaxed_in": "r²SCAN", "starting_structure": "a calculated one from the Materials Project"}, "ground_state": {"method": "r²SCAN", "program": "dft", "energy_above_hull_meV_per_atom": 0, "magnetic_order": "none"}, "notes_on_the_results": {"notes": ["The bands are r²SCAN's, corrected by a fit to HSE06's own levels at 36 k-points. Near the edges the fit misses a point that is left out of it by about 2 meV, on average.", "The bands have a gap of 0.47 eV, against a gap of 0.27 eV in r²SCAN with spin–orbit coupling. HSE06 was made self-consistent on a thin k-mesh, which can widen a narrow gap by about 0.05 eV.", "The sums count the calculated bands' states within 1.2 eV of the band edges, with BoltzTraP2's limit on the Fermi function's argument (fd._FD_XMAX) set to 60. For the second set, our script finds the mean squared velocity at each energy in bins of 0.005 meV, on up to eight randomly shifted k-meshes.", "BoltzTraP2 interpolated the bands from 675 k-points that symmetry leaves distinct, and misses further points near the edges by about 2 meV. The crystal's lattice planes lie up to 17.9 Å apart, so each k-point near a band edge was put on a line of 16 across the zone, at right angles to those planes. As a check, the sums were repeated with lines of half as many, and with a Fourier series that is smoother from one line to the next, each time with other random shifts. That changes the given tables of Seebeck coefficients and conductivities by 5% or less, with a coefficient's size taken as at least 86 μV/K and at most 500. Any that it changes by over 5%, or doesn't give, is null, as is an axis's coefficient wherever its conductivity is. So is any mass or power factor that rests on one, or itself changes by over 10%, or whose best doping isn't settled.", "The undoped crystal's own electrons and holes change the coefficient by 10 μV/K or more up to 10¹⁸ per cm³ at 600 K and up to 10¹⁹ at 900 K, and the second set's often at heavier doping and lower temperature too. Those values hang on the gap, and on giving electrons and holes the same relaxation time.", "The remaining notes are on the crystal's structure and ground state.", "In r²SCAN, a gap as narrow as this crystal's is often half the real one, or less."]}, "run_times": {"this_property": ["r²SCAN+SOC single point with band energies, 8 runs (40 atoms, 36 k-points): from 35 s (bands at 6 k-points) to 3.3 min (bands at 68 k-points) on 16 vCPUs (Intel Xeon), summing to 14 min.", "Gaussian-process model of a hybrid's correction to the bands, 3 runs: 1 to 2 s each on 4 vCPUs (AMD EPYC), summing to 5 s.", "HSE06+SOC single point with band energies, 4 runs (40 atoms, 10 k-points, light settings): from 3.3 min (bands at 6 k-points) to 4.1 min (bands at 9 k-points) on 32 vCPUs (Intel Xeon), summing to 15 min.", "r²SCAN+SOC single point with band energies, 6 runs (40 atoms, 36 k-points): from 2.6 min to 25 min (both of those: bands at 75 k-points) on 16 vCPUs (Intel Xeon), summing to 46 min.", "BoltzTraP2, band interpolation and Boltzmann transport, 3 runs (40 atoms, 19 bands): from 24 s (351 irreducible k-points) to 42 s (675 irreducible k-points) on 4 vCPUs (AMD EPYC), summing to 1.8 min.", "Together these used 24 vCPU-hours."]}}